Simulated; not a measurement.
{"formula": "MgSe2O6F2", "space_group": "P-3", "property": "band gap", "method": {"name": "HSE06, without phonons or spin–orbit coupling, but for the values that name the coupling", "program": "dft", "known_error": "In our tests on crystals other than halides to which it gave 4 to 6 eV, HSE06 missed 14 measured band gaps by 0.4 eV on average, nearly always too narrow, and 28 edges of absorption by as much, either way."}, "values": {"band_gap_eV": 5.91, "gap_type": "indirect", "valence_top_at": "L", "conduction_bottom_at": "Γ", "least_direct_gap_eV": 6.05, "least_direct_gap_at": "Γ", "band_gap_with_spin_orbit_eV": 5.91}, "structure": {"cell": {"a": 5.163, "c": 6.785}, "sites": [["Mg", "1a", 0, 0, 0], ["Se", "2d", "1/3", "2/3", 0.2288], ["O", "6g", 0.0487, 0.3448, 0.1774], ["F", "2d", "1/3", "2/3", 0.481]], "relaxed_in": "r²SCAN+rVV10", "starting_structure": "a calculated one from the Alexandria database"}, "ground_state": {"method": "r²SCAN+rVV10", "program": "dft", "energy_above_hull_meV_per_atom": 74, "band_gap_eV": 4.52, "magnetic_order": "none"}, "notes_on_the_results": {"notes": ["Spin–orbit coupling doesn't change the gap in r²SCAN on this structure, and so is taken not to change HSE06's."]}, "run_times": {"this_property": ["HSE06 single point with band energies (11 atoms, 36 k-points, bands at 2 k-points): 12 s on 16 vCPUs (AMD EPYC).", "r²SCAN single point, 2 runs (11 atoms): 6 s (72 k-points) and 12 s (294 k-points) on 4 vCPUs (AMD EPYC).", "r²SCAN single point with band energies, 2 runs (11 atoms, 72 k-points): 7 s (bands at 14 k-points) and 12 s (bands at 69 k-points) on 4 vCPUs.", "r²SCAN+SOC single point with band energies (11 atoms, 72 k-points, with a search for the band edges over many further k-points): 8 s on 16 vCPUs (AMD EPYC).", "Together these used 7.8 vCPU-minutes.", "Of these, the runs added for a study of the band edges with spin–orbit coupling (methods run: r²SCAN, r²SCAN+SOC) used 4.6 vCPU-minutes.", "A calculation may also rest on runs that weren't added for it."]}}